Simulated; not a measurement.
{"formula": "NbPt6Cu5", "space_group": "Cmmm", "property": "relaxed structure and formation energy", "method": {"name": "r²SCAN", "program": "our DFT code", "known_error": "On alloys and other crystals with few anions or none in our tests, it missed measured formation enthalpies by 0.05 eV per atom and volumes by 1.5% on average. Its competing phases and elements may have used any of our builds. Put on one zero, their energies agreed within 0.13 meV per atom in nine of ten, but about one magnetic run in fifty ended in another state."}, "notes": ["A learned potential took the relaxation's first steps, and DFT finished it. No distortion of lower symmetry was looked for, except any that an order of spins or orbitals brings, so the crystal may be unstable against one.", "The values with spin–orbit coupling rest on a further run, with no atom moved. All the others leave it out. In our tests on six compounds, our DFT code and VASP differed by 0.01 eV per atom on average in the coupling's effect on the formation energy.", "The hull is built from a list of measured and predicted phases of these elements, in the same method. Most of those were relaxed by a learned potential and then loosely by DFT, which in a few left the potential's cell as it was.", "In our tests the cohesive energies of 22 transition metals missed by 0.4 eV per atom on average, and a compound carries its elements' errors in proportion.", "The states at the Fermi level are averaged over about 0.1 eV.", "A label such as Pt1 counts that element's sites, in the structure's order.", "The formation energy is relative to bcc Nb, fcc Pt and fcc Cu.", "Our list of phases has no other structure of this formula, so none was compared."], "structure": {"cell": {"a": 3.925, "b": 11.747, "c": 7.266}, "sites": [["Nb", "2a", 0, 0, 0], ["Pt", "4l", 0, 0.5, 0.2481], ["Pt", "8n", 0, 0.1673, 0.2538], ["Cu", "2d", 0, 0, 0.5], ["Cu", "4i", 0, 0.3294, 0], ["Cu", "4j", 0, 0.3368, 0.5]], "relaxed_in": "r²SCAN", "before_relaxation": {"source": "a calculated one from the Alexandria database", "space_group": "Cmmm", "cell": {"a": 3.953, "b": 11.848, "c": 7.373}, "sites": [["Nb", "2a", 0, 0, 0], ["Pt", "4l", 0, 0.5, 0.2474], ["Pt", "8n", 0, 0.1675, 0.2539], ["Cu", "2d", 0, 0, 0.5], ["Cu", "4i", 0, 0.3298, 0], ["Cu", "4j", 0, 0.3372, 0.5]]}}, "values": {"formation_energy_eV_per_atom": -0.354, "energy_above_hull_meV_per_atom": 5, "cohesive_energy_eV_per_atom": 5.35, "band_gap_eV": 0.0, "states_at_fermi_level_per_eV_per_atom": 0.35, "unenhanced_sommerfeld_coefficient_mJ_per_K2_per_mol_of_atoms": 0.83, "density_g_per_cm3": 15.68, "volume_Å3_per_atom": 13.96, "magnetic_order": "none", "formation_energy_with_spin_orbit_eV_per_atom": -0.337, "band_gap_with_spin_orbit_eV": 0.0, "states_at_fermi_level_with_spin_orbit_per_eV_per_atom": 0.35, "dimensions_of_bonding": 3, "is_polar": false, "nearest_neighbours_Å": {"Pt–Cu": 2.65, "Nb–Pt": 2.66}, "neighbours": {"Nb": "8 Pt (4 at 2.66 and 4 at 2.70 Å) and 4 Cu at 2.81 Å [cuboctahedron]", "Pt1": "6 Cu (2 at 2.65, 2 at 2.68 and 2 at 2.70 Å), 2 Nb at 2.66 Å and 4 Pt at 2.78 Å [cuboctahedron]", "Pt2": "7 Cu at 2.65 to 2.69 Å, 1 Nb at 2.70 Å and 4 Pt (2 at 2.76 and 2 at 2.78 Å) [cuboctahedron]", "Cu1": "8 Pt (4 at 2.66 and 4 at 2.68 Å) and 4 Cu at 2.74 Å [cuboctahedron]", "Cu2": "8 Pt (2 at 2.65, 4 at 2.69 and 2 at 2.70 Å), 2 Cu at 2.71 Å and 2 Nb at 2.81 Å [cuboctahedron]", "Cu3": "8 Pt (2 at 2.65, 4 at 2.66 and 2 at 2.68 Å) and 4 Cu (2 at 2.74 and 2 at 2.83 Å) [cuboctahedron]"}, "shortest_distances_of_other_pairs_Å": {"Nb–Nb": 3.92}, "lowest_mixture_of_other_formulas": [{"formula": "PtCu3", "space_group": "P4/mmm", "share_of_atoms": 0.5, "formation_energy_eV_per_atom": -0.16, "structure_is_by_analogy": true}, {"formula": "NbPt6Cu", "space_group": "P4/mmm", "share_of_atoms": 0.333, "formation_energy_eV_per_atom": -0.477, "structure_is_by_analogy": true}, {"formula": "NbPt3", "space_group": "P2_1/m", "share_of_atoms": 0.167, "formation_energy_eV_per_atom": -0.724, "structure_is_from": "the Materials Project"}], "energy_above_that_mixture_meV_per_atom": 5}, "notes_on_the_results": {"notes": ["No lower state came from starting with parallel spins."]}, "run_times": {"relaxation_and_ground_state": ["The learned potential PET-MAD, first guess at the structure, which DFT may not use (12 atoms): 10 s on 4 vCPUs (AMD EPYC).", "Our DFT code, r²SCAN single point, 5 runs (12 atoms): from 14 s (225 k-points, light settings) to 34 s (540 k-points) on 4 vCPUs, summing to 1.9 min.", "Our DFT code, r²SCAN relaxation, 2 runs (12 atoms): 11 s (240 k-points, 5 steps) and 14 s (540 k-points, 4 steps) on 16 vCPUs (AMD EPYC).", "Our DFT code, r²SCAN single point with band energies (12 atoms, 300 k-points, bands at 204 k-points): 13 s on 16 vCPUs (AMD EPYC).", "Our DFT code, r²SCAN single point with density of states (12 atoms, 108 k-points, 864-point k-mesh for the density of states): 12 s on 16 vCPUs (AMD EPYC).", "Our DFT code, r²SCAN+SOC single point with density of states (12 atoms, 108 k-points, 864-point k-mesh for the density of states): 39 s on 16 vCPUs (AMD EPYC).", "Together these used 32 vCPU-minutes."]}}